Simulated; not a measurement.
{"formula": "NaErS2", "space_group": "R-3m", "property": "point defect", "of": {"defect": "Cl on S's site"}, "method": {"name": "HSE06 supercell at one k-point, with the atoms held where r²SCAN left them after a search in PBEsol, and corrected for its size", "program": "VASP 6.6.1, with our DFT code for the band gap and the permittivities, and pydefect 0.10.1 for the correction"}, "notes": ["Charges from +1 to −1 were calculated, in a supercell of 48 atoms whose images lie 10.5 Å apart. There, at one mean-value k-point, away from Γ, VASP relaxed ten defect structures with PBEsol, and then, with r²SCAN, the best at each charge that the defect held. A relaxation stops, often at its first step in the second functional, once it is predicted to gain under 4 meV more in the first or 8 meV in the second, and that gain is counted. One that runs out of steps may have up to 50 meV left. The size correction (after Kumagai and Oba) uses a static permittivity of 8.4 to 14.3 by axis.", "Only the nearest neighbours are listed, so longer bonds may be left out.", "The remaining notes are on the crystal's structure and ground state.", "Er is calculated as trivalent, with its 4f electrons held in the core, so their moment and levels are left out. Its PAW file is pslibrary's, regenerated with an added f projector that was set by agreement with VASP.", "The gap in r²SCAN is usually too narrow, but the 4f levels that are left out, above all Pr's and Tb's, can really lie inside a wide gap, and make the real one narrower still."], "caution": "Some of these results are doubtful; see the notes after them.", "structure": {"cell": {"a": 3.931, "c": 19.821}, "sites": [["Na", "3a", 0, 0, 0], ["Er", "3b", 0, 0, 0.5], ["S", "6c", 0, 0, 0.2421]], "relaxed_in": "r²SCAN", "starting_structure": "a measured one from the Crystallography Open Database"}, "values": {"host_band_gap_eV": 3.25, "stable_charges": [1, 0], "further_charges_may_be_stable": true, "transition_levels": [{"charges": "+1/0", "above_valence_band_eV": 3.2, "below_conduction_band_eV": 0.05, "kind": "shallow donor"}]}, "ground_state": {"method": "r²SCAN", "program": "our DFT code", "energy_above_hull_meV_per_atom": 0, "magnetic_order_without_4f_moments": "none"}, "notes_on_the_results": {"notes": ["VASP then ran HSE06 on two of the defect's structures and on the perfect cell, with the atoms held. Those are the states that were stable in r²SCAN or might become so, and the hybrid hasn't tested any other charge. The valence-band top is the perfect cell's highest level, moved by r²SCAN's step from its k-point to the true top, and the gap of 3.3 eV is HSE06's by our DFT code. The 4f electrons of Er are held in the core, so any band edge, level or trapping that they would bring is left out.", "As the Fermi level rises through the gap, the defect's charge goes from +1 to 0. (+1/0) is shallow: no deeper state of its electron was found, and a hydrogen-like model with a calculated band mass of 0.52 free-electron masses binds it by roughly 0.05 eV. No negative state was found to be stable in the gap.", "Counting from the valence-band top, the study from r²SCAN's energies, in the same gap, has (+1/0) shallow, about 0.05 eV from the conduction-band bottom by a hydrogen-like model.", "At a charge of +1, it has 3 Er at 2.87 Å and 3 Na at 2.99 Å, where S had 3 Er at 2.72 Å and 3 Na at 2.90 Å.", "In HSE06 some of the charge is in a band at a charge of 0, so that state is left out.", "At a charge of −1 the extra electrons spread widely from each of the search's usual starting structures that settled in PBEsol, whose conduction band lies too low. So four distorted starting structures were relaxed again at a k-point where that band lies 0.30 eV higher. None gave a settled structure with those electrons localised in the gap. A DX centre isn't ruled out.", "These further numbers aren't settled. A state at a charge of 0 isn't counted, since some of the charge is in a band. If it is counted, then by HSE06's own states, at +1 and 0, (+1/0) lies 0.02 eV below the conduction-band bottom. The energy of so spread an electron depends on the cell. At its one k-point, the perfect crystal's lowest empty level lies 0.27 eV above the conduction-band bottom, and the electron gains up to 0.12 eV by exchange with itself.", "A shallow level's depth isn't the hybrid's own, since the model takes its mass and permittivity from the study in r²SCAN. HSE06 often makes so wide a gap too narrow, by a few tenths of an eV or, in the widest, by over 2 eV, so levels may lie further from one edge or both than is given, and one just inside the true gap may be missed.", "The remaining notes are on the crystal's structure and ground state.", "Learned potentials relaxed some other structures of this formula and put them higher, and DFT didn't calculate them, so one may still be lower."], "on_the_method": {"known_error": "Twenty donors' levels were 0.13 eV from measured ones on average, but the eight deeper than 0.1 eV were 0.3 off and the worst 1.2."}}, "run_times": {"this_property": ["Our DFT code, r²SCAN single point (4 atoms, 108 k-points): 6 s on 4 vCPUs (Intel Xeon).", "Our DFT code, HSE06 single point with band energies (4 atoms, 108 k-points, bands at 1 k-point): 15 s on 16 vCPUs (Intel Xeon).", "Our DFT code, r²SCAN single point with band energies (4 atoms, 256 k-points, bands at 4 k-points): 7 s on 4 vCPUs (Intel Xeon).", "Our DFT code, r²SCAN DFPT Γ-point phonons, permittivity and Born charges with their ground state (4 atoms, 108 k-points, 256-point k-mesh for the field's response in a reduced basis, 400-point k-mesh for the sum of the electric susceptibility): 86 s on 4 vCPUs (AMD EPYC).", "pydefect, finite-size charge corrections, 10 runs: 2 to 3 s each on 4 vCPUs (AMD EPYC), summing to 27 s.", "Its runs, timed or not, include those on the perfect crystal, and the semilocal search for the defect's structures."]}}